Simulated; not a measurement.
{"formula": "C6H18N16O6", "space_group": "P-1", "property": "relaxed structure and formation energy", "method": {"name": "r²SCAN+rVV10", "program": "dft", "known_error": "On molecular and organic crystals with hydrogen in our tests, none with a Hubbard U, it put 14 formation energies 0.1 eV per atom below their measured enthalpies, and made volumes 5% too small, on average. Its competing phases and elements may have used any of our builds. Put on one zero, their energies agreed within 0.13 meV per atom in nine of ten, but about one magnetic run in fifty ended in another state."}, "notes": ["A learned potential took the relaxation's first steps, and DFT finished it. No distortion of lower symmetry was looked for, except any that an order of spins or orbitals brings, so the crystal may be unstable against one.", "The hull is built from a list of measured and predicted phases of these elements, in the same method. Most of those were relaxed by a learned potential and then loosely by DFT, which in a few left the potential's cell as it was.", "The formation energy leaves out zero-point energy, which matters with so much hydrogen, and in our tests those of compounds rich in N–H bonds lay 0.06 to 0.19 eV per atom below their measured enthalpies.", "The cohesive energy is relative to free atoms, and not to free molecules.", "An organic compound can lie far above the hull and still keep, since its bonds change only over high barriers.", "The groups are judged by their atoms' distances, and leave out bonds to metals.", "A label such as C1 counts that element's sites, in the structure's order.", "The formation energy is relative to graphite, H₂ molecules, O₂ molecules and N₂ molecules.", "Our list of phases has no other structure of this formula, so none was compared.", "In a crystal of molecules, the gap in r²SCAN+rVV10 was typically 35 to 45% narrower than by G₀W₀ in our tests."], "caution": "Some of these results are doubtful; see the notes after them.", "values": {"formation_energy_eV_per_atom": -0.25, "energy_above_hull_meV_per_atom": 284, "cohesive_energy_eV_per_atom": 4.21, "band_gap_eV": 2.09, "gap_is_direct": false, "least_direct_gap_eV": 2.12, "density_g_per_cm3": 1.75, "volume_Å3_per_atom": 8.44, "magnetic_order": "none", "covalent_groups_of_non_metals_per_formula_unit": {"C4N8O4": 1, "CH7N4": 2, "H2O": 2}, "dimensions_of_bonding": 0, "is_polar": false, "nearest_neighbours_Å": {"H–O": 0.96, "H–N": 1.01, "O–N": 1.23, "C–N": 1.33, "N–N": 1.33}, "neighbours": {"C1": "2 N at 1.34 and 1.35 Å and 1 C at 1.45 Å", "C2": "3 N at 1.33 Å", "C3": "3 N (2 at 1.34 and 1 at 1.42 Å)", "H1": "1 N at 1.01 Å, facing 1 O at 2.16 Å (N–H···O 165°)", "H2": "1 N at 1.02 Å, facing 1 O at 2.35 Å (N–H···O 118°)", "H3": "1 N at 1.01 Å, facing 1 O at 1.88 Å (N–H···O 173°)", "H4": "1 N at 1.03 Å, facing 1 N at 1.88 Å (N–H···N 147°)", "H5": "1 O at 0.98 Å, facing 1 N at 1.92 Å (O–H···N 164°)", "H6": "1 O at 0.96 Å, facing 1 O at 2.62 Å (O–H···O 122°)", "H7 and H9": "1 N at 1.02 Å, facing 1 N at 2.06 to 2.11 Å (N–H···N 147 to 170°)", "H8": "1 N at 1.02 Å, facing 1 O at 2.60 Å (N–H···O 159°)", "O1 and O3": "1 N at 1.23 Å", "O2": "2 H at 0.96 and 0.98 Å (106° apart)", "N1 and N2": "1 N at 1.33 Å and 1 C at 1.34 to 1.35 Å (N–N–C 104 to 107°)", "N3 and N7": "2 H at 1.01 to 1.02 Å (119 to 120° apart) and 1 C at 1.33 Å", "N4": "2 H at 1.02 Å (106° apart) and 1 N at 1.40 Å", "N5": "2 C at 1.34 Å (100° apart)", "N6": "2 O at 1.23 Å (124° apart) and 1 C at 1.42 Å", "N8": "1 H at 1.03 Å, 1 C at 1.33 Å and 1 N at 1.40 Å (C–N–N 120°)"}, "lowest_mixture_of_other_formulas": [{"formula": "NH4CH2O2N", "space_group": "Ibam", "share_of_atoms": 0.717, "formation_energy_eV_per_atom": -0.731, "structure_is_from": "the Materials Project"}, {"formula": "N2", "space_group": "P4_2/mnm", "share_of_atoms": 0.217, "formation_energy_eV_per_atom": -0.047, "structure_is_from": "the Materials Project"}, {"formula": "C", "share_of_atoms": 0.065}], "energy_above_that_mixture_meV_per_atom": 284}, "structure": {"cell": {"a": 4.638, "b": 7.467, "c": 12.629, "alpha": 64.39, "beta": 80.09, "gamma": 84.37}, "sites": [["C", "2i", 0.0884, 0.4766, 0.4543], ["C", "2i", 0.3901, 0.9543, 0.2347], ["C", "2i", 0.4044, 0.3685, 0.36], ["H", "2i", 0.0686, 0.1448, 0.155], ["H", "2i", 0.06, 0.1482, 0.9085], ["H", "2i", 0.1119, 1.015, 0.36], ["H", "2i", 0.2628, 0.2437, 0.7107], ["H", "2i", 0.2282, 0.554, 0.1158], ["H", "2i", 0.2556, 0.5243, 0.0001], ["H", "2i", 0.3354, 0.0753, 0.0619], ["H", "2i", 0.3157, 0.3081, 0.8718], ["H", "2i", 0.4072, 0.8528, 0.4109], ["O", "2i", 0.2178, 0.8557, 0.5919], ["O", "2i", 0.217, 0.6237, 0.0307], ["O", "2i", 0.2702, 0.6943, 0.7782], ["N", "2i", 0.0316, 0.5599, 0.341], ["N", "2i", 0.2381, 0.4903, 0.2797], ["N", "2i", 0.2433, 0.0586, 0.1446], ["N", "2i", 0.2803, 0.1656, 0.8873], ["N", "2i", 0.3227, 0.3522, 0.4706], ["N", "2i", 0.3466, 0.733, 0.6723], ["N", "2i", 0.3018, 0.9466, 0.3423], ["N", "2i", 0.3652, 0.1465, 0.7807]], "relaxed_in": "r²SCAN+rVV10", "before_relaxation": {"source": "a calculated one from the Materials Cloud three-dimensional crystals database, as copied in the data set Massive Atomic Diversity", "space_group": "P-1", "cell": {"a": 4.671, "b": 8.308, "c": 12.015, "alpha": 75.39, "beta": 85.08, "gamma": 78.18}, "sites": [["C", "2i", 0.0878, 0.4706, 0.4539], ["C", "2i", 0.4037, 0.9108, 0.2317], ["C", "2i", 0.4087, 0.3465, 0.3595], ["H", "2i", 0.0596, 0.1023, 0.1769], ["H", "2i", 0.1047, 0.2539, 0.9275], ["H", "2i", 0.1642, 0.9811, 0.3677], ["H", "2i", 0.2455, 0.2925, 0.7384], ["H", "2i", 0.2551, 0.5231, 0.1388], ["H", "2i", 0.2829, 0.5266, 0.0035], ["H", "2i", 0.2993, 0.04, 0.0655], ["H", "2i", 0.4527, 0.2732, 0.9352], ["H", "2i", 0.4615, 0.8104, 0.4067], ["O", "2i", 0.176, 0.8526, 0.597], ["O", "2i", 0.2598, 0.5986, 0.0577], ["O", "2i", 0.2884, 0.7519, 0.7777], ["N", "2i", 0.0187, 0.5326, 0.3416], ["N", "2i", 0.2266, 0.4521, 0.2813], ["N", "2i", 0.2333, 0.0201, 0.1518], ["N", "2i", 0.3209, 0.1974, 0.9161], ["N", "2i", 0.3336, 0.3519, 0.4686], ["N", "2i", 0.3361, 0.7596, 0.6738], ["N", "2i", 0.3477, 0.9049, 0.3436], ["N", "2i", 0.3676, 0.1958, 0.7997]]}}, "notes_on_the_results": {"notes": ["The crystal's relaxation moved far from the starting structure.", "The strongest bonds, judged by their lengths, form separate C₄O₄N₈, CH₇N₄ and H₂O groups, and the shortest contact between those is H–N at 1.88 Å. Between atoms other than H it is N–N at 2.80 Å.", "No moments survive from a start with parallel spins.", "The band gap is indirect, from the zone-boundary point k = (0.5, 0.5, 1) to the zone-boundary point k = (0.5, 0, 0). The least direct gap lies at a point near k = (−0.45, 0.25, 0.22). Here k is in the reciprocal axes of the conventional cell."]}, "run_times": {"relaxation_and_ground_state": ["The learned potential PET-MAD, first guess at the structure, which DFT may not use (46 atoms): 37 s on 4 vCPUs (AMD EPYC).", "r²SCAN+rVV10 single point (46 atoms, 24 k-points, spin-polarised): 17 s on 16 vCPUs (Intel Xeon).", "r²SCAN+rVV10 relaxation, 3 runs (46 atoms): from 9 s (30 k-points, 2 steps) to 69 s (24 k-points, 25 steps) on 16 vCPUs, summing to 90 s.", "r²SCAN+rVV10 single point with band energies, 4 runs (46 atoms, 30 k-points): from 9 s (bands at 15 k-points) to 15 s (bands at 30 k-points) on 16 vCPUs, summing to 51 s.", "Together these used 45 vCPU-minutes."]}}